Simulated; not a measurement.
{"series": "Capture at the levels of Ga_Si–Mg_Si in 4H-SiC", "what_changes": "the charge", "about": "These values are gathered from the members' own records, and the series may have further members that aren't given here. A pair of members is compared in the methods that have both. The methods disagree on it if two put it in opposite orders, each by more than any stated margin, and it's otherwise too close to tell if one is within that margin. Signs are counted likewise. A percentage is null where the mean size is within the margin. Agreement between methods doesn't show that they're right.", "quantities": [{"quantity": "the level above the valence band, in eV", "methods_and_checks": ["DFT, in supercells of 120 to 224 sites, with the screened hybrid HSE06, r²SCAN with 1/ε∞ of exact exchange (DD-r²SCAN), the middle-range hybrid HISS and plain r²SCAN. Each has its own band edges and its own curves, along the line between the two charges' minima. A small v is a vacancy. HSE06's levels passed their lab check, missing 55 measured ones, mostly in Si, Ge and GaN, by 0.13 eV on average (10% of the gap), while HISS's and r²SCAN's failed it. HSE06's differences within a host missed by 0.14 eV, nearly their own mean size, its only three in oxides were about 0.4 eV too shallow, and no gate oxide or silicon nitride was checked."], "members": [{"member": "(0/-1)", "note": "It lies on the hexagonal site of Si and the quasi-cubic site of Si. Its own record has further notes.", "HSE06": 0.65, "DD-r²SCAN": 0.78, "HISS": 0.85, "r²SCAN": 0.38}, {"member": "(-1/-2)", "note": "It lies on the hexagonal site of Si and the quasi-cubic site of Si. Its own record has further notes.", "HSE06": 1.02, "DD-r²SCAN": 1.17, "HISS": 1.26, "r²SCAN": 0.75}, {"member": "(-2/-3)", "note": "It lies on the hexagonal site of Si and the quasi-cubic site of Si. Its own record has further notes.", "HSE06": 1.86, "DD-r²SCAN": 2.03, "HISS": 2.19, "r²SCAN": 1.55}], "agreement": {"margin": 0.03, "all methods": {"on_each_member's_sign": {"disagree": 0}, "on_each_pair's_order": {"disagree": 0}}, "DD-r²SCAN against HSE06": {"on_each_member's_sign": {"disagree": 0}, "on_each_pair's_order": {"disagree": 0}, "mean_difference": 0.15, "mean_absolute_difference_as_percent_of_the_mean_size": 12.7, "mean_absolute_difference_in_changes_between_members_as_percent_of_their_mean_size": 3.3}, "HISS against HSE06": {"on_each_member's_sign": {"disagree": 0}, "on_each_pair's_order": {"disagree": 0}, "mean_difference": 0.257, "mean_absolute_difference_as_percent_of_the_mean_size": 21.8, "mean_absolute_difference_in_changes_between_members_as_percent_of_their_mean_size": 10.7}, "r²SCAN against HSE06": {"on_each_member's_sign": {"disagree": 0}, "on_each_pair's_order": {"disagree": 0}, "mean_difference": -0.283, "mean_absolute_difference_as_percent_of_the_mean_size": 24.1, "mean_absolute_difference_in_changes_between_members_as_percent_of_their_mean_size": 3.3}}}, {"quantity": "the mean of the two charges' relaxation energies, in eV", "methods_and_checks": ["DFT, in supercells of 120 to 224 sites, with the screened hybrid HSE06, r²SCAN with 1/ε∞ of exact exchange (DD-r²SCAN), the middle-range hybrid HISS and plain r²SCAN. Each has its own band edges and its own curves, along the line between the two charges' minima. A small v is a vacancy. These missed their lab check: 20 in HSE06, mostly in GaN, were too large by 0.17 eV on average (53% of their mean), as an offset and not a factor, though changes within a host were good to 28%."], "members": [{"member": "(0/-1)", "note": "It lies on the hexagonal site of Si and the quasi-cubic site of Si. Its own record has further notes.", "DD-r²SCAN": 0.32}, {"member": "(-1/-2)", "note": "It lies on the hexagonal site of Si and the quasi-cubic site of Si. Its own record has further notes.", "HSE06": 0.33, "DD-r²SCAN": 0.36, "HISS": 0.45, "r²SCAN": 0.23}, {"member": "(-2/-3)", "note": "It lies on the hexagonal site of Si and the quasi-cubic site of Si. Its own record has further notes.", "HSE06": 0.39, "DD-r²SCAN": 0.41, "HISS": 0.47, "r²SCAN": 0.32}]}, {"quantity": "the classical barrier to capturing an electron, in eV, where the level is in the gap and the curves give one under 2.5", "methods_and_checks": ["DFT, in supercells of 120 to 224 sites, with the screened hybrid HSE06, r²SCAN with 1/ε∞ of exact exchange (DD-r²SCAN), the middle-range hybrid HISS and plain r²SCAN. Each has its own band edges and its own curves, along the line between the two charges' minima. A small v is a vacancy. These missed their lab check: half of 16 in HSE06 were 0.12 to 2.3 eV where the measured activation energy is under 0.09, so a high one doesn't show that the real capture is slow."], "members": [{"member": "(0/-1)", "note": "It lies on the hexagonal site of Si and the quasi-cubic site of Si. Its own record has further notes. HSE06's is over 2.5."}, {"member": "(-1/-2)", "note": "It lies on the hexagonal site of Si and the quasi-cubic site of Si. Its own record has further notes. HSE06's, DD-r²SCAN's, HISS's and r²SCAN's rest on an extended curve."}, {"member": "(-2/-3)", "note": "It lies on the hexagonal site of Si and the quasi-cubic site of Si. Its own record has further notes."}]}, {"quantity": "the classical barrier to capturing a hole, in eV, where the level is in the gap and the curves give one under 2.5", "methods_and_checks": ["DFT, in supercells of 120 to 224 sites, with the screened hybrid HSE06, r²SCAN with 1/ε∞ of exact exchange (DD-r²SCAN), the middle-range hybrid HISS and plain r²SCAN. Each has its own band edges and its own curves, along the line between the two charges' minima. A small v is a vacancy. These missed their lab check: half of 16 in HSE06 were 0.12 to 2.3 eV where the measured activation energy is under 0.09, so a high one doesn't show that the real capture is slow."], "members": [{"member": "(0/-1)", "note": "It lies on the hexagonal site of Si and the quasi-cubic site of Si. Its own record has further notes. r²SCAN's rests on an extended curve.", "r²SCAN": 0.05}, {"member": "(-1/-2)", "note": "It lies on the hexagonal site of Si and the quasi-cubic site of Si. Its own record has further notes. HSE06's is 0.4 to 0.8, by where the extension begins. DD-r²SCAN's, HISS's and r²SCAN's rest on an extended curve. In HSE06 the range of the hole's barrier includes an extension from a point at which two orbitals seem to mix, which tends to be too high."}, {"member": "(-2/-3)", "note": "It lies on the hexagonal site of Si and the quasi-cubic site of Si. Its own record has further notes. HSE06's, DD-r²SCAN's and HISS's rest on an extended curve."}]}]}